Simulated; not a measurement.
{"material": "amorphous Zn₅₀Ge₂₆In₁₃Sn₁₁ oxide", "nominal_atomic_percent": {"Ge": 10.68, "In": 5.34, "O": 58.93, "Sn": 4.52, "Zn": 20.53}, "how_its_cells_were_made": "The learned potential PET-MAD-S 1.6 cooled 6 melts of about 100 atoms (starting temperature 3300 to 3700 K) at 72 to 82 K/ps, with its pressure corrected to DFT's, to 45% of their starting temperature, and then to 300 K in a few ps. VASP, in r²SCAN+rVV10 without spin, then relaxed each glass's atoms and volume at 0 K. Springs kept the hot anions from pairing. So fast a quench leaves more disorder than a real glass has, and the composition may really crystallise or unmix.", "cells": 6, "density": {"method": "The volume that VASP's r²SCAN+rVV10 gave after the learned potential's quench.", "known_error": "It was 4% from the measured density (root mean square) in 45 oxide glasses and dense films.", "g_per_cm3": 5.62}, "thermal_conductivity": {"method": "Calculated by the harmonic theory of Allen and Feldman, in r²SCAN+rVV10 without spin, by our plane-wave PAW DFT code. That relaxed each cell's atoms again at its volume, to 0.003 eV/Å, and found its force constants by perturbation theory, at 500 eV and Γ. They were interpolated to 4×4×4 wavevectors, with the long-ranged forces of the Born charges. A mode's diffusivity sums its couplings to the others by the heat flux, and we gave that sum's delta function a Gaussian's standard deviation of 0.95 to 1 meV, which is four spacings of the lower half of the modes. The modes have Bose–Einstein statistics, and the structure is frozen at every temperature. Anharmonicity, the long free paths of sound waves, any electrons' heat and a film's interfaces are left out.", "known_error": "It usually reads low, and it failed its check on films. For about 55 bulk oxide glasses at room temperature, it gave a median 0.8 of the measured value, and 0.65 to 1.1 for eight in ten. About a quarter of those were measured as diffusivities, which we multiplied by our own heat capacities. For 19 oxide and nitride films the median was 0.8 too, but that range was 0.5 to 1.6, and it predicted the changes between one laboratory's films no better than assuming none. In–Zn and In–Ga–Zn oxides read 0.45 to 0.75, and no oxide of Hf or Zr could be checked. Other temperatures are nearly unchecked, and the cold values can be much lower still, as Si₃N₄'s was at 100 K.", "numerical_tests": "In tests on three to fourteen oxide cells each, other k-points, a higher cutoff or HSE06 moved the value at 300 K by under 2%. Twice the atoms moved Al₂O₃'s by 2%, and SiO₂'s by −1 ± 8%. VASP's force constants, with our own sum, agreed within 3% in two cells.", "cautions": ["Some of these results are doubtful; see the notes after them."], "at_300_k_w_per_m_k": 0.745, "its_standard_error_over_the_cells": 0.02, "by_cell_at_300_k_w_per_m_k": {"1": 0.716, "2": 0.762, "3": 0.686, "4": 0.732, "5": 0.785, "6": 0.79}, "thermal_diffusivity_at_300_k_mm2_per_s": 0.292, "by_temperature_w_per_m_k": {"100 K": 0.446, "150 K": 0.572, "200 K": 0.653, "250 K": 0.707, "300 K": 0.745, "400 K": 0.791, "500 K": 0.816, "600 K": 0.831}, "notes_on_the_results": {"cautions": ["In cell 6, some interpolated modes away from Γ are imaginary, and are left out.", "In cell 6, halving or doubling the Gaussian changes the value at 100 K by 10%."]}}, "minimum_thermal_conductivity": {"method": "Cahill and Pohl's formula, for comparison, with the speeds of sound from Voigt's averages of VASP's r²SCAN+rVV10 elastic constants. For those a learned potential proposed how the ions follow a strain.", "known_error": "For about 75 oxides and nitrides, the value at 300 K was a median 1.0 times the measured one, and 0.7 to 1.6 for eight in ten. Such cells' Young's moduli average about a fifth under the measured ones, so the speeds are probably a tenth low.", "longitudinal_and_transverse_speeds_km_per_s": [5.01, 2.54], "at_300_k_w_per_m_k": 0.94, "at_high_temperature_w_per_m_k": 1.0}, "thermodynamics": {"method": "Our harmonic sums over the same r²SCAN+rVV10 modes of our DFT code, at constant volume.", "known_error": "They weren't checked against measurements. They leave out anharmonicity, expansion, the glass transition and the configurational entropy.", "heat_capacity_j_per_g_k": {"100 K": 0.208, "150 K": 0.297, "200 K": 0.365, "250 K": 0.416, "300 K": 0.454, "400 K": 0.502, "500 K": 0.53, "600 K": 0.547}, "vibrational_entropy_at_300_k_j_per_k_and_mole_of_atoms": 21.5, "zero_point_energy_mev_per_atom": 65.9}, "vibrations": {"method": "Our sums over the same harmonic r²SCAN+rVV10 modes and Allen–Feldman diffusivities of our DFT code, with the cells pooled. A participation ratio is 1 where all atoms share a mode's energy equally.", "known_error": "They weren't checked against measurements. In four cells of various glasses, VASP's wavenumbers agreed within about 5 cm⁻¹ (root mean square). So small a cell describes the lowest band poorly, and overstates a localised mode's participation ratio.", "columns": ["per cent of the modes", "their mean diffusivity in mm²/s", "per cent of the conductivity at 300 K", "their mean participation ratio at Γ", "per cent of the infrared intensity at Γ, by the Born charges of every cell"], "by_wavenumber_per_cm": {"0 to 50": [1.9, 0.849, 7.3, 0.22, 0.3], "50 to 100": [9.4, 0.45, 18.6, 0.3, 1.1], "100 to 150": [11.9, 0.388, 20.0, 0.34, 2.4], "150 to 200": [9.8, 0.357, 14.8, 0.4, 4.2], "200 to 250": [9.0, 0.293, 10.7, 0.41, 5.1], "250 to 300": [8.0, 0.221, 6.9, 0.38, 5.6], "300 to 350": [6.2, 0.176, 4.0, 0.31, 7.8], "350 to 400": [5.3, 0.176, 3.2, 0.25, 7.5], "400 to 450": [5.4, 0.184, 3.2, 0.21, 13.1], "450 to 500": [5.7, 0.207, 3.5, 0.22, 10.9], "500 to 550": [5.4, 0.188, 2.8, 0.19, 8.1], "550 to 600": [4.3, 0.158, 1.7, 0.14, 5.3], "600 to 650": [3.3, 0.119, 0.9, 0.1, 5.3], "650 to 700": [3.5, 0.102, 0.7, 0.11, 4.8], "700 to 750": [3.7, 0.11, 0.7, 0.12, 7.7], "750 to 800": [3.7, 0.125, 0.7, 0.1, 5.7], "800 to 850": [2.5, 0.067, 0.2, 0.06, 3.2], "850 to 900": [0.8, 0.032, 0.0, 0.03, 1.4], "900 to 950": [0.2, 0.007, 0.0, 0.02, 0.3], "950 to 1000": [0.1, 0.048, 0.0, 0.01, 0.2]}}, "dielectric_response": {"method": "Perturbation theory in r²SCAN+rVV10 by our DFT code, on a shifted 2×2×2 mesh, with the ions' part from the harmonic modes at Γ. One soft mode can dominate that part in a cell, so these are medians over every cell.", "known_error": "These weren't themselves checked against measurements. In 356 oxide cells both constants were a median 2% above those of a method in VASP, whose static constant erred by about 25% against measured oxides. That one was 1.6 to 1.8 times too high for five of nine films with much La or Zr, and only 0.4 to 0.6 of the four highest measured constants, those of Nb₂O₅, SrTa₂O₆, LaLuO₃ and a bismuth borate.", "electronic_dielectric_constant": 3.86, "static_dielectric_constant": 14.1, "mean_born_charges_e": {"Ge": 3.43, "In": 3.24, "O": -1.97, "Sn": 3.95, "Zn": 2.19}}, "run_times": ["r²SCAN+rVV10 relaxation, perturbation theory with a field and Allen–Feldman sums in our DFT code, 6 runs (97 to 102 atoms): 553 to 672 s each on 16 vCPUs (AMD EPYC)."]}